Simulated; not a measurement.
{"formula": "LiBeAsO4", "space_group": "I-4", "property": "electric field gradients and quadrupole couplings", "method": {"name": "r²SCAN", "program": "dft", "known_error": "In our tests on 74 crystals, 83 quadrupole couplings of various elements lay typically 10% from the measured ones, and within 25% four times in five, though small ones can be far off."}, "notes": ["The gradients are for atoms at rest. Vzz is the tensor's principal value of largest size. A coupling is the size of eQVzz/h, for the isotope's tabulated quadrupole moment Q (Stone, IAEA, INDC(NDS)-0833, 2021).", "The remaining notes are on the crystal's structure and ground state.", "The gap in r²SCAN is typically 20 to 30% too narrow, by our tests."], "structure": {"cell": {"a": 4.497, "c": 7.336}, "sites": [["Li", "2a", 0, 0, 0], ["Be", "2c", 0, 0.5, 0.25], ["As", "2b", 0, 0, 0.5], ["O", "8g", 0.1771, 0.2605, 0.3745]], "relaxed_in": "r²SCAN", "starting_structure": "a calculated one from the Alexandria database"}, "values": {"sites": {"Li": {"Vzz_1e21_V_per_m2": 0.155, "asymmetry": 0.0, "isotope": "7Li", "quadrupole_coupling_size_MHz": 0.15, "highest_NQR_line_MHz": 0.075}, "Be": {"Vzz_1e21_V_per_m2": -0.053, "asymmetry": 0.0, "isotope": "9Be", "quadrupole_coupling_size_MHz": 0.068, "highest_NQR_line_MHz": 0.034}, "As": {"Vzz_1e21_V_per_m2": 1.58, "asymmetry": 0.0, "Vzz_axis": "along c", "isotope": "75As", "quadrupole_coupling_size_MHz": 11.8, "highest_NQR_line_MHz": 5.92}, "O": {"Vzz_1e21_V_per_m2": 13.1, "asymmetry": 0.26, "isotope": "17O", "quadrupole_coupling_size_MHz": 8.11, "highest_NQR_line_MHz": 2.4}}}, "ground_state": {"method": "r²SCAN", "program": "dft", "energy_above_hull_meV_per_atom": 0, "magnetic_order": "none"}, "notes_on_the_results": {"notes": ["By Löwdin's projections, As's p orbital along the axis of Vzz holds 0.65 electrons, and the two across it 0.65 each on average. These counts move charge from anions to cations, so they compare only between sites with like neighbours, and to about 0.03 electron. In our tests an imbalance of under 0.2 electron followed the gradient poorly."]}, "run_times": {"this_property": ["r²SCAN single point with electric field gradients (7 atoms, 576 k-points): 10 s on 4 vCPUs (Intel Xeon).", "r²SCAN single point (7 atoms, 576 k-points): 12 s on 4 vCPUs (Intel Xeon).", "Together these used 88 vCPU-seconds."]}}